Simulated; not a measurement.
{"formula": "Mn3Pd12Ge", "space_group": "P4/mmm", "property": "magnetocrystalline anisotropy and orbital moments", "method": {"name": "r²SCAN with spin–orbit coupling, in the projected form, by second variation, summed by tetrahedra", "program": "dft", "known_error": "On 20 ferromagnetic metals in our tests, given their measured structures and orders, it had the measured easy direction for 16 and the anisotropy constant within a factor of two for 10, but another order can reverse its sign. r²SCAN has no unique form for spins that can tilt. On 60 random magnets with small cells, in the DFT code but with smearing, older PAW data and coarser k-meshes, the spin–orbit part in its multicollinear form, which we trust less, differed from the projected form's by a median of 21%, and had the other sign for 6. In the projected form, second variation came within 10% of self-consistent runs for 56 of the 58 of those that had both."}, "notes": ["The anisotropy is for 0 K, and includes the dipolar energy. We haven't tested the orbital moments against measurements.", "An element's sites are numbered as they come in the structure.", "The remaining notes are on the crystal's structure and ground state.", "r²SCAN can give a metal moments that are too large, or that the real one lacks, and can choose the wrong order."], "caution": "The crystal's structure or ground state is in some doubt; see the notes after the results.", "structure": {"cell": {"a": 3.906, "c": 15.553}, "sites": [["Mn", "1a", 0, 0, 0], ["Mn", "2g", 0, 0, 0.2504], ["Pd", "1c", 0.5, 0.5, 0], ["Pd", "1d", 0.5, 0.5, 0.5], ["Pd", "2h", 0.5, 0.5, 0.251], ["Pd", "4i", 0, 0.5, 0.1252], ["Pd", "4i", 0, 0.5, 0.3769], ["Ge", "1b", 0, 0, 0.5]], "relaxed_in": "r²SCAN", "starting_structure": "a calculated one from the Alexandria database"}, "values": {"anisotropy_constant_MJ_per_m3": -0.44, "anisotropy_energy_meV_per_magnetic_atom": -0.22, "easy_plane_at_right_angles_to": "c", "direction_is_clear_of_the_k_point_error": true, "field_that_turns_it_out_of_the_plane_T": 1.5, "spin_magnetisation_T": 0.73, "orbital_moments_μB": {"spins along c": {"Mn1": 0.012, "Mn2": 0.012, "Pd1": 0.022, "Pd2": 0.002, "Pd3": 0.016, "Pd4": 0.021, "Pd5": 0.011}, "spins along a": {"Mn1": 0.012, "Mn2": 0.013, "Pd1": 0.027, "Pd2": 0.005, "Pd3": 0.017, "Pd4": 0.019, "Pd5": 0.007}}}, "ground_state": {"method": "r²SCAN", "program": "dft", "energy_above_hull_meV_per_atom": 29, "magnetic_order": "ferromagnetic", "kind_of_order_is_decided_in_this_method": false}, "notes_on_the_results": {"notes": ["Spin–orbit coupling is added to the collinear state by second variation. In r²SCAN the spin moments within atomic spheres are Mn1 4.18, Mn2 4.19, Pd1 0.29, Pd2 0.08, Pd3 0.23, Pd4 0.26, Pd5 0.14 μB.", "The spins lie in the plane at right angles to c. Along c they cost 0.219 meV per magnetic atom more, so K = −0.44 MJ/m³, to within about 0.11 from the k-points and how they are summed.", "In meV per magnetic atom, the energy along a less that along c is made of −0.080 from spin–orbit coupling in second variation with smearing, −0.106 from removing the smearing and −0.033 from the dipolar fields between the atoms (without a sample's shape). Half the change in each element's spin–orbit energy is Mn +0.001, Pd −0.081, Ge +0.005. That splits what two elements cause together equally between them, and would add up to the first part if second order were exact. The shares leave out what removing the smearing adds, so they are at best a rough guide to which element causes the anisotropy.", "Orbital moments are means over a site's atoms, projected on orthogonalised (Löwdin) atomic orbitals, in second variation, and positive where parallel to the atom's spin.", "As a magnet it has no easy axis, and so no magnetic hardness.", "The dipolar part is summed over the spin density of the run without spin–orbit coupling. It leaves out each atom's field on itself, taking an atom to be all the points that lie nearest to it.", "In its projected form, r²SCAN sees the spin density only along the direction that is being tested, so a tilt of the spins away from that direction has no exchange field.", "The finest k-mesh has 5,400 points. The directions' energies are summed on it by tetrahedra, which have no smearing but converge more slowly with the k-mesh. The density, the spin and orbital moments and the elements' shares have a Gaussian smearing of 0.1 eV. The PAW data and the cutoff, of 528 eV, are the defaults of the DFT code.", "The remaining notes are on the crystal's structure and ground state.", "The magnetic order is undecided, since the lowest states are too close to rank with confidence."]}, "run_times": {"this_property": ["r²SCAN single point (16 atoms, 200 k-points, spin-polarised): 85 s on 8 vCPUs (Intel Xeon).", "NumPy and SciPy, dipolar sum over the spin density: 11 s on 8 vCPUs (Intel Xeon).", "r²SCAN single point with force-theorem magnetic anisotropy, continued from the converged state, 2 runs (16 atoms, 200 k-points, spin-polarised): 7.5 min (1,600-point k-mesh for the non-self-consistent bands) and 9.6 min (5,400-point k-mesh for the non-self-consistent bands) on 8 vCPUs (Intel Xeon).", "Together these used 2.5 vCPU-hours."]}}